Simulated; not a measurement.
{"formula": "K2CuHgF6", "space_group": "I4/m", "property": "orbital make-up of the electronic states", "method": {"name": "r²SCAN+U (U = 3 eV on Cu), with Löwdin's projections of the states", "program": "our DFT code", "known_error": "In our tests on eleven compounds of Cr to Ni, VASP's U, which acts on other orbitals than our DFT code's, gave the d states 1 to 9 points more of the valence edge, in one made the lowest empty state another band's, and moved the d states' centre up by up to 0.4 eV and the anion's p down by up to 0.6 in the five where those were compared, while another choice of orbitals often changes a share by 10 to 60% of itself."}, "notes": ["Our DFT code projects the states on free atoms' orbitals, made orthogonal by Löwdin's method, and our own script averages over energy, so counts and shares are approximate.", "A shell's centre is the mean energy of the middle 80% of its filled states, over all its element's atoms, and its marks are the means around their 10% and 90% points. Its count includes its share of the bonds, so a formally empty shell has one too.", "What a shell has below the lowest energy that is counted, as in the 2s bands of N, O and F, is left out, so its count can be short.", "Energies are from the valence-band top, and states are counted down to −12 eV, or −17 for K 3p and Hg 5d. A shell may have gaps between its marks, so its centre is a mean and needn't be a level. Weight in a distant band can pull a mark far out, and the centre too.", "The U lowers the filled states of the shell that it acts on and raises the empty ones, so these figures depend on its size.", "The shares of the highest filled and the lowest empty state are means over any states that are degenerate with them. Those within 0.3 eV can differ, since a flatter band nearby can outweigh that state.", "The rest of the states lies in shells that aren't named, such as most elements' outer s, or in no orbital, as between the atoms. At the lowest empty state it is so large that the named shells are a poor description. Most metals' empty p shells aren't projected on, so their neighbours' counts and shares take in part of that weight.", "These states are calculated without spin–orbit coupling, which would split Hg 5d.", "The remaining notes are on the crystal's structure and ground state.", "In our tests on five chlorides and bromides, the gap in r²SCAN with a U was up to 1.5 eV too narrow. We have tested no fluoride, whose gap may be several eV too narrow.", "r²SCAN+U can choose the wrong magnetic order, or give one to a crystal that really has none."], "caution": "The crystal's structure or ground state is in some doubt; see the notes after the results.", "structure": {"cell": {"a": 5.868, "c": 8.908}, "sites": [["K", "4d", 0, 0.5, 0.25], ["Cu", "2a", 0, 0, 0], ["Hg", "2b", 0, 0, 0.5], ["F", "4e", 0, 0, 0.2577], ["F", "8h", 0.1579, 0.2851, 0]], "relaxed_in": "r²SCAN+U (U = 3 eV on Cu)", "starting_structure": "a calculated one from the Open Quantum Materials Database"}, "values": {"filled_shells": {"K 3p": {"electrons_per_atom": 6.0, "centre_eV": -11.39, "lower_mark_eV": -11.5, "upper_mark_eV": -11.3}, "Cu 3d": {"electrons_per_atom": 9.1, "centre_eV": -3.07, "lower_mark_eV": -5.4, "upper_mark_eV": -1.2}, "Hg 5d": {"electrons_per_atom": 9.9, "centre_eV": -4.64, "lower_mark_eV": -6.0, "upper_mark_eV": -1.8}, "F 2p": {"electrons_per_atom": 5.7, "centre_eV": -3.03, "lower_mark_eV": -5.3, "upper_mark_eV": -1.6}}, "shares_within_0.3_eV_of_the_valence_band_top_percent": {"F 2p": 51, "Cu 3d": 30, "Hg 5d": 16, "the rest": 4}, "shares_within_0.3_eV_of_the_conduction_band_bottom_percent": {"Cu 3d": 65, "F 2p": 18, "Hg 5d": 1, "the rest": 16}, "shares_of_the_highest_filled_state_percent": {"F 2p": 50, "Cu 3d": 30, "Hg 5d": 15, "the rest": 5}, "shares_of_the_lowest_empty_state_percent": {"F 2p": 12, "Hg 5d": 2, "Cu 3d": 1, "the rest": 85}}, "ground_state": {"method": "r²SCAN+U", "program": "our DFT code", "energy_above_hull_meV_per_atom": 13, "magnetic_order": "antiferromagnetic"}, "notes_on_the_results": {"notes": ["The highest energy at which K 3p holds most of the states is −11.30 eV, and the next band begins 4.65 eV above that.", "The remaining notes are on the crystal's structure and ground state.", "The electrons with a U may settle in several states, and this is the lowest that a search found in this cell."]}, "run_times": {"this_property": ["Our DFT code, r²SCAN+U single point with density of states (20 atoms, 48 k-points, 567-point k-mesh for the density of states, spin-polarised): 87 s on 16 vCPUs (Intel Xeon)."]}}